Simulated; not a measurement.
{"formula": "CaIn2Bi", "space_group": "I-4m2", "property": "relaxed structure and formation energy", "method": {"name": "r²SCAN+rVV10", "program": "dft"}, "notes": ["A learned potential took the relaxation's first steps, and DFT finished it. No distortion of lower symmetry was looked for, except any that an order of spins or orbitals brings, so the crystal may be unstable against one.", "The values with spin–orbit coupling rest on a further run, with no atom moved. All the others leave it out.", "The hull is built from a list of measured and predicted phases of these elements, in the same method. Most of those were relaxed by a learned potential and then loosely by DFT, which in a few left the potential's cell as it was.", "Without spin–orbit coupling, which lowers free atoms of Tl, Pb, Bi and Po, the cohesive energy is too high.", "The states at the Fermi level are averaged over about 0.1 eV.", "A label such as In1 counts that element's sites, in the structure's order.", "The formation energy is relative to fcc Ca, fcc In and rhombohedral Bi."], "structure": {"cell": {"a": 4.725, "c": 9.856}, "sites": [["Ca", "2a", 0, 0, 0], ["In", "2b", 0, 0, 0.5], ["In", "2c", 0, 0.5, 0.25], ["Bi", "2d", 0, 0.5, 0.75]], "relaxed_in": "r²SCAN+rVV10", "before_relaxation": {"source": "a calculated one from the Alexandria database", "space_group": "I-4m2", "cell": {"a": 4.784, "c": 10.017}, "sites": [["Ca", "2a", 0, 0, 0], ["In", "2b", 0, 0, 0.5], ["In", "2c", 0, 0.5, 0.25], ["Bi", "2d", 0, 0.5, 0.75]]}}, "values": {"formation_energy_eV_per_atom": -0.417, "energy_above_hull_meV_per_atom": 82, "cohesive_energy_eV_per_atom": 2.93, "band_gap_eV": 0.0, "states_at_fermi_level_per_eV_per_atom": 0.38, "unenhanced_sommerfeld_coefficient_mJ_per_K2_per_mol_of_atoms": 0.89, "density_g_per_cm3": 7.23, "volume_Å3_per_atom": 27.5, "magnetic_order": "none", "formation_energy_with_spin_orbit_eV_per_atom": -0.415, "band_gap_with_spin_orbit_eV": 0.0, "states_at_fermi_level_with_spin_orbit_per_eV_per_atom": 0.4, "dimensions_of_bonding": 3, "is_polar": false, "nearest_neighbours_Å": {"Ca–In": 3.34, "In–Bi": 3.34}, "neighbours": {"Ca": "8 In (4 at 3.34 and 4 at 3.41 Å) and 4 Bi at 3.41 Å [cuboctahedron]", "In1": "4 Ca at 3.34 Å, 4 In at 3.41 Å and 4 Bi at 3.41 Å [cuboctahedron]", "In2": "4 Bi at 3.34 Å, 4 Ca at 3.41 Å and 4 In at 3.41 Å", "Bi": "8 In (4 at 3.34 and 4 at 3.41 Å) and 4 Ca at 3.41 Å [cuboctahedron]"}, "lowest_mixture_of_other_formulas": [{"formula": "CaInBi", "space_group": "Cmcm", "share_of_atoms": 0.75, "formation_energy_eV_per_atom": -0.665, "structure_is_by_analogy": true}, {"formula": "In", "share_of_atoms": 0.25}], "energy_above_that_mixture_meV_per_atom": 82}, "notes_on_the_results": {"notes": ["Another structure of this formula, one from Alexandria in space group P4/mmm, lies 41 meV per atom below the crystal. That structure has a formation energy of −0.458 eV per atom and 27.5 Å³ per atom, and is listed with 4 atoms in its primitive cell. On its own mesh of k-points, that structure's gap is zero in r²SCAN+rVV10.", "No lower state came from starting with parallel or opposed spins."], "on_the_method": {"known_error": "On compounds with a large volume per atom in our tests, it missed measured formation enthalpies by 0.06 eV per atom and volumes by 1.7% on average. Its competing phases and elements may have used any of our builds. Put on one zero, their energies agreed within 0.13 meV per atom in nine of ten, but about one magnetic run in fifty ended in another state."}}, "run_times": {"relaxation_and_ground_state": ["The learned potential PET-MAD, first guess at the structure, which DFT may not use (4 atoms): 11 s on 4 vCPUs (AMD EPYC).", "r²SCAN+rVV10 single point, 6 runs: from 9 s (4 atoms, 75 k-points, spin-polarised) to 35 s (8 atoms, 144 k-points, spin-polarised, light settings) on 4 vCPUs (Intel Xeon), summing to 2.0 min.", "r²SCAN+rVV10 single point (8 atoms, 144 k-points, spin-polarised, light settings): 11 s on 16 vCPUs (Intel Xeon).", "r²SCAN+rVV10 relaxation (4 atoms, 400 k-points, 5 steps): 27 s on 4 vCPUs (Intel Xeon).", "r²SCAN+rVV10 relaxation (4 atoms, 2,025 k-points, 4 steps): 16 s on 16 vCPUs (Intel Xeon).", "r²SCAN+rVV10 single point with band energies (4 atoms, 400 k-points, bands at 199 k-points): 24 s on 4 vCPUs (Intel Xeon).", "r²SCAN+rVV10 single point with density of states (4 atoms, 12×12×12 k-mesh): 28 s on 4 vCPUs (Intel Xeon).", "r²SCAN+rVV10+SOC single point with density of states (4 atoms, 12×12×12 k-mesh): 14 s on 16 vCPUs (Intel Xeon).", "Together these used 25 vCPU-minutes."]}}